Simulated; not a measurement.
{"series": "Crystals of M(C11H21N2)2 (C11H21N2 is CC(=CC(C)=NC(C)C)[N-]C(C)C)", "what_changes": "the metal M, or the crystal's form", "about": "These values are gathered from the members' own records, and the series may have further members that aren't given here. A pair of members is compared in the methods that have both. The methods disagree on it if two put it in opposite orders, each by more than any stated margin, and it's otherwise too close to tell if one is within that margin. Signs are counted likewise. A percentage is null where the mean size is within the margin. Agreement between methods doesn't show that they're right.", "quantities": [{"quantity": "the static energy of sublimation, in kJ/mol", "methods_and_checks": ["Plane-wave PAW DFT in VASP 6.6.1, at 520 eV, without spin–orbit coupling. rev-vdW-DF2 relaxed the crystal, with its cell and in its starting symmetry unless a mode at Γ proved clearly unstable, and the free molecule. r²SCAN-D4, r²SCAN+rVV10 and, in all but the dearest crystals, PBE0-D4 are single points on those structures. The compound is taken to stay this crystal and to evaporate whole: melting, other crystal forms, the loss of a ligand and decomposition weren't calculated, so a value doesn't show that it can be sublimed. In a check against measurements, rev-vdW-DF2 met our marks for enthalpies and temperatures, but missed our mark for changes between like compounds. They're mostly halides, carbonyls, cyclopentadienyls and β-diketonates, with no amide or alkoxide. Some vibrations, single points and gases' shapes were redone after its first scores. On 69 measured crystals the enthalpy's mean error was 13% in rev-vdW-DF2, 13% in r²SCAN-D4, 19% in r²SCAN+rVV10 and 11% in PBE0-D4, with biases of +8%, +3%, +17% and +3%. Part of that is the measurements', as two of one compound differ by 13% on average, in the 39 that have several. In rev-vdW-DF2 the change between 92 like pairs was off by 14 kJ/mol (81% of its mean size), with the right sign in 40 of the 53 changes of 10 kJ/mol or more. On 29, the kelvins at which a measured pressure is reached were off by 8%, 12%, 8% and 12%, in that order of methods, and the pressures by a mean 1.0, 1.6, 1.0 and 1.7 powers of ten. For the 16 metal-organics, hypothetical packings included, log10 of the calculated pressure over the measured one averaged +1.2, +1.9, +0.1 and +2.4, and 9 M(acac)3's entropies of sublimation were 12 to 20% too high, which r²SCAN+rVV10's high enthalpies offset. Hypothetical packings were off by 24% in 25 enthalpies and 15% in 6 temperatures, in rev-vdW-DF2. The worst temperature, ZrBr4's, was off by -44%."], "members": [{"member": "Ca(C11H21N2)2 in C2/c, COD 4062716", "rev-vdW-DF2": 148.7, "r²SCAN-D4": 133.6, "r²SCAN+rVV10": 153.4, "PBE0-D4": 123.9}, {"member": "Pd(C11H21N2)2 in P-1, COD 4074449", "rev-vdW-DF2": 141.2, "r²SCAN-D4": 124.8, "r²SCAN+rVV10": 145.3, "PBE0-D4": 116.8}, {"member": "Ba(C11H21N2)2 in C2/c, hypothetical, packed as its analogue in COD 4062718", "note": "Free Ba(C11H21N2)2 has 1 mode under 15 cm⁻¹ in size. Unless it's only a group's turning, such a mode swings too far in the harmonic model, and each may overstate the pressure two to four times.", "rev-vdW-DF2": 150.6, "r²SCAN-D4": 132.2, "r²SCAN+rVV10": 154.1, "PBE0-D4": 124.2}], "agreement": {"margin": 2.0, "all methods": {"on_each_member's_sign": {"agree": 3, "disagree": 0}, "on_each_pair's_order": {"agree": 2, "disagree": 0, "too_close_to_tell": 1}}, "r²SCAN-D4 against rev-vdW-DF2": {"on_each_member's_sign": {"agree": 3, "disagree": 0}, "on_each_pair's_order": {"agree": 2, "disagree": 0, "too_close_to_tell": 1}, "mean_difference": -16.6, "mean_absolute_difference_as_percent_of_the_mean_size": 11.3, "mean_absolute_difference_in_changes_between_members_as_percent_of_their_mean_size": 35.1}, "r²SCAN+rVV10 against rev-vdW-DF2": {"on_each_member's_sign": {"agree": 3, "disagree": 0}, "on_each_pair's_order": {"agree": 2, "disagree": 0, "too_close_to_tell": 1}, "mean_difference": 4.1, "mean_absolute_difference_as_percent_of_the_mean_size": 2.8, "mean_absolute_difference_in_changes_between_members_as_percent_of_their_mean_size": 12.8}, "PBE0-D4 against rev-vdW-DF2": {"on_each_member's_sign": {"agree": 3, "disagree": 0}, "on_each_pair's_order": {"agree": 2, "disagree": 0, "too_close_to_tell": 1}, "mean_difference": -25.2, "mean_absolute_difference_as_percent_of_the_mean_size": 17.2, "mean_absolute_difference_in_changes_between_members_as_percent_of_their_mean_size": 21.3}}}]}